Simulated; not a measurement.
{"formula": "Cu2InAlTe4", "space_group": "I-42m", "property": "point defect", "of": {"defect": "Mg on Al's site"}, "method": {"name": "r²SCAN+rVV10 supercell at one k-point, searched from several starting structures in PBEsol, corrected for its size, and set against HSE06's band edges", "program": "VASP 6.6.1, with our DFT code for the band edges and the permittivity, and pydefect 0.10.1 for the correction", "known_error": "Twenty-four acceptors' levels were 0.26 eV from measured ones on average, and mostly too deep; formation energies were 0.5 eV off for Schottky and Frenkel pairs, nearly all in halides, and a like calculation of neutral oxygen vacancies was 0.8 eV off."}, "notes": ["Charges from +1 to −1 were calculated, in a supercell of 48 atoms whose images lie 11.4 Å apart. There, at one mean-value k-point, away from Γ, VASP relaxed eight defect structures with PBEsol, and then, with r²SCAN+rVV10, the best at each charge that the defect held. A relaxation stops, often at its first step in the second functional, once it is predicted to gain under 4 meV more in the first or 8 meV in the second, and that gain is counted. One that runs out of steps may have up to 50 meV left. The size correction (after Kumagai and Oba) uses a static permittivity of 11.5 to 12.0 by axis.", "Only the nearest neighbours are listed, so longer bonds may be left out.", "The remaining notes are on the crystal's structure and ground state.", "r²SCAN+rVV10 puts Cu's and Ag's filled d levels too high, so such a compound's gap is typically 0.6 to 1.1 eV too narrow, and can close.", "With spin–orbit coupling a gap in r²SCAN+rVV10 is usually too narrow, so it needn't be nearer the real one than the gap without."], "structure": {"cell": {"a": 6.1, "c": 12.197}, "sites": [["Cu", "4d", 0, 0.5, 0.25], ["In", "2a", 0, 0, 0], ["Al", "2b", 0, 0, 0.5], ["Te", "8i", 0.2372, 0.2372, 0.3638]], "relaxed_in": "r²SCAN+rVV10", "starting_structure": "a calculated one from the Alexandria database"}, "values": {"host_band_gap_eV": 1.19, "stable_charges": [0, -1], "transition_levels": [{"charges": "0/-1", "above_valence_band_eV": 0.05, "below_conduction_band_eV": 1.15, "kind": "shallow acceptor"}], "formation_energy_with_fermi_level_at_valence_band_top_eV": {"0": 0.71, "-1": 0.75}, "formation_energy_with_fermi_level_in_mid_gap_eV": 0.16, "growth_for_these_energies": {"favours_the_defect": "most", "chemical_potentials_from_elements_at_0_K_eV": {"Mg": -1.97, "Al": -1.35}, "in_equilibrium_with": ["solid CuAlTe₂ from the Materials Project", "solid Cu₅Te₄ from our own calculations", "solid MgTe from the Materials Project", "solid MgTe₂ from the Materials Project"]}}, "ground_state": {"method": "r²SCAN+rVV10", "program": "our DFT code", "energy_above_hull_meV_per_atom": 3, "magnetic_order": "none"}, "notes_on_the_results": {"notes": ["Aligned by the mean electrostatic potential, HSE06's valence-band top lies 0.45 eV below r²SCAN+rVV10's, and its conduction-band bottom 0.09 eV above r²SCAN+rVV10's, whose gap is 0.65 eV with the supercell's settings. These values leave out spin–orbit coupling, which narrows the ground state's gap by 0.16 eV. Unless it is said below, a deep level stays put while those edges move, so its depth changes by that edge's shift.", "The level (0/−1) is shallow: no deeper state of its hole was found by a search that began in PBEsol, and a hydrogen-like model with a calculated band mass of 0.48 free-electron masses binds it by roughly 0.046 eV.", "At a charge of −1, it has 4 Te at 2.74 Å, where Al had 4 Te at 2.64 Å.", "These energies put the crystal 3 meV per atom above its competing phases of other formulas, which is within the functional's error, so it is taken as level with them, which narrows the chemical potentials' range or fixes them.", "With the Fermi level less than 0.44 eV below the conduction-band bottom its energy is below zero, so it would form until it had pushed the Fermi level back."]}, "run_times": {"this_property": ["Our DFT code, r²SCAN single point, 2 runs (8 atoms): 9 s (75 k-points) and 13 s (200 k-points) on 4 vCPUs (AMD EPYC).", "Our DFT code, r²SCAN single point with band energies, 3 runs (8 atoms): from 9 s (5×5×5 k-mesh, bands at 7 k-points) to 28 s (5×5×5 k-mesh, bands at 70 k-points) on 4 vCPUs, summing to 46 s.", "Our DFT code, HSE06 single point with band energies (8 atoms, 75 k-points, bands at 2 k-points): 67 s on 16 vCPUs (AMD EPYC).", "Our DFT code, r²SCAN DFPT Γ-point phonons, permittivity and Born charges with their ground state (8 atoms, 200 k-points, further k-points of its own for the field's response): 75 s on 16 vCPUs (AMD EPYC).", "pydefect, finite-size charge corrections, 7 runs: 2 to 4 s each on 4 vCPUs (AMD EPYC), summing to 22 s.", "Its runs, timed or not, include those on the perfect crystal, and any on an element, but not those behind its hull of competing phases."]}}